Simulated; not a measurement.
{"formula": "Fe3Sn2", "space_group": "Pnma", "property": "electric field gradients and quadrupole couplings", "method": {"name": "r²SCAN", "program": "dft", "known_error": "In our tests on 74 crystals, none a known magnet or with a U, 83 quadrupole couplings lay typically 10% from the measured ones, but small ones can be far off, and in four salts with nearly degenerate d orbitals Fe's Mössbauer splittings were mostly 1.6 to 3 times too large."}, "notes": ["The gradients are for atoms at rest. Vzz is the tensor's principal value of largest size. A site's number counts its element's sites in the structure's order.", "Spin–orbit coupling is left out, which can move the gradients at and beside Sn. In our tests it moved some heavy elements' by next to nothing, and Bi's in Bi₂Se₃ by over half.", "The gradients are those of the magnetic state, whose order, uneven filling of the orbitals or slight distortion can give a site a gradient or an asymmetry that the structure's symmetry forbids. Where it makes a site's atoms differ, the largest is given.", "The remaining notes are on the crystal's structure and ground state.", "r²SCAN puts the magnetic metals Cr, Fe and Co too low in energy beside many of their compounds, so one that has been made can seem unstable, most of all where that element is among its competing phases. r²SCAN puts grey tin, the reference for Sn, about 0.1 eV per atom too far below white tin, the metal (against the real difference in Mehl et al., arXiv:2010.07168). So a metal's formation energy can be about 0.1 eV too high for each Sn atom, as our fit to measured intermetallics also finds, with a wide scatter. That changes its energy above the hull only where elemental Sn is a competing phase.", "r²SCAN can give a metal moments that are too large, or that the real one lacks, and can choose the wrong order."], "caution": "Some of these results are doubtful; see the notes after them.", "values": {"sites": {"Fe1": {"Vzz_1e21_V_per_m2": -1.66, "asymmetry": 0.43, "Vzz_axis": "towards a neighbouring Sn"}, "Fe2": {"Vzz_1e21_V_per_m2": 5.53, "asymmetry": 0.81, "Vzz_axis": "at 83° to its shortest bond (to Fe)"}, "Sn1": {"Vzz_1e21_V_per_m2": 12.5, "asymmetry": 0.17}, "Sn2": {"Vzz_1e21_V_per_m2": -17.6, "asymmetry": 0.55}}}, "structure": {"cell": {"a": 7.304, "b": 5.263, "c": 8.407}, "sites": [["Fe", "4c", 0.0899, 0.25, 0.1298], ["Fe", "8d", 0.2217, 0.5127, 0.8732], ["Sn", "4c", 0.396, 0.25, 0.6455], ["Sn", "4c", 0.4456, 0.25, 0.0844]], "relaxed_in": "r²SCAN", "starting_structure": "a guess, made by putting other elements into another crystal's structure, and relaxing or resizing it with learned potentials"}, "ground_state": {"method": "r²SCAN", "program": "dft", "energy_above_hull_meV_per_atom": 89, "magnetic_order": "ferromagnetic"}, "notes_on_the_results": {"notes": ["By Löwdin's projections, Fe1's d orbitals hold 6.86 electrons, and dxy + dx²−y² − (dxz + dyz)/2 − dz² is −0.01, with z along the axis of Vzz; Fe2's d orbitals hold 6.77 electrons, and dxy + dx²−y² − (dxz + dyz)/2 − dz² is +0.13, with z along the axis of Vzz. These counts move charge from anions to cations, so they compare only between sites with like neighbours, and to about 0.03 electron. A positive imbalance makes Vzz more positive, but uneven p orbitals, which aren't counted, often outweigh it.", "At Sn1 and Sn2, a coarser mesh of k-points may change the gradient by up to a quarter, or by 0.04 × 10²¹ V/m² where it is small.", "Where the asymmetry is near 1, Vzz's sign and axis say little.", "The remaining notes are on the crystal's structure and ground state.", "Another structure of this formula, one from the Materials Project in space group R-3m, lies 18 meV per atom below the crystal."]}, "run_times": {"this_property": ["r²SCAN single point with electric field gradients, 2 runs (20 atoms, spin-polarised): 2.0 min (280 k-points) and 4.5 min (588 k-points) on 16 vCPUs (Intel Xeon).", "r²SCAN single point (20 atoms, 280 k-points, spin-polarised): 3.4 min on 16 vCPUs (Intel Xeon).", "Together these used 2.6 vCPU-hours."]}}